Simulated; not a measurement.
{"formula": "LaYBi", "space_group": "P4/nmm", "property": "relaxed structure and formation energy", "method": {"name": "r²SCAN+rVV10", "program": "dft", "known_error": "On compounds with a large volume per atom in our tests, it missed measured formation enthalpies by 0.06 eV per atom and volumes by 1.7% on average. Its competing phases and elements may have used any of our builds. Put on one zero, their energies agreed within 0.13 meV per atom in nine of ten, but about one magnetic run in fifty ended in another state."}, "notes": ["A learned potential took the relaxation's first steps, and DFT finished it. No distortion of lower symmetry was looked for, except any that an order of spins or orbitals brings, so the crystal may be unstable against one.", "The values with spin–orbit coupling rest on a further run, with no atom moved and the spins started along c. All the others leave it out. In our tests on four compounds of Pb, formation energies lay 0.12 eV per atom below measured enthalpies on average without the coupling, and 0.03 below with it.", "The hull is built from a list of measured and predicted phases of these elements, in the same method. Most of those were relaxed by a learned potential and then loosely by DFT, which in a few left the potential's cell as it was.", "In our tests the cohesive energies of 22 transition metals missed by 0.4 eV per atom on average, and a compound carries its elements' errors in proportion.", "Without spin–orbit coupling, which lowers free atoms of Tl, Pb, Bi and Po, the cohesive energy is too high.", "The states at the Fermi level are averaged over about 0.1 eV.", "The formation energy is relative to double hcp La, hcp Y (ferromagnetic in r²SCAN+rVV10, unlike the real metal; the moments lower that metal by about 40 meV per Y atom) and rhombohedral Bi.", "Our list of phases has no other structure of this formula, so none was compared."], "caution": "Some of these results are doubtful; see the notes after them.", "values": {"formation_energy_eV_per_atom": -0.867, "energy_above_hull_meV_per_atom": 3, "cohesive_energy_eV_per_atom": 4.57, "band_gap_eV": 0.0, "states_at_fermi_level_per_eV_per_atom": 0.74, "unenhanced_sommerfeld_coefficient_mJ_per_K2_per_mol_of_atoms": 1.74, "density_g_per_cm3": 7.47, "volume_Å3_per_atom": 32.38, "magnetic_order": "ferrimagnetic", "kind_of_order_is_decided_in_this_method": true, "net_moment_μB_per_formula_unit": 0.1, "formation_energy_with_spin_orbit_eV_per_atom": -0.845, "band_gap_with_spin_orbit_eV": 0.0, "states_at_fermi_level_with_spin_orbit_per_eV_per_atom": 0.74, "dimensions_of_bonding": 3, "is_polar": false, "nearest_neighbours_Å": {"Y–Y": 3.28, "Y–Bi": 3.32, "La–Bi": 3.38}, "neighbours": {"La": "5 Bi (4 at 3.38 and 1 at 3.45 Å), 4 Y at 3.95 Å and 4 La at 4.20 Å", "Y": "4 Y at 3.28 Å, 4 Bi at 3.32 Å and 4 La at 3.95 Å [distorted cuboctahedron]", "Bi": "4 Y at 3.32 Å and 5 La (4 at 3.38 and 1 at 3.45 Å)"}, "lowest_mixture_of_other_formulas": [{"formula": "LaBi", "space_group": "Fm-3m", "share_of_atoms": 0.667, "formation_energy_eV_per_atom": -1.305, "structure_is_from": "the Materials Project"}, {"formula": "Y", "share_of_atoms": 0.333}], "energy_above_that_mixture_meV_per_atom": 3}, "structure": {"origin_choice": 2, "cell": {"a": 4.641, "c": 9.021}, "sites": [["La", "2c", 0.25, 0.25, 0.3544], ["Y", "2a", 0.75, 0.25, 0], ["Bi", "2c", 0.25, 0.25, 0.7366]], "relaxed_in": "r²SCAN+rVV10", "before_relaxation": {"source": "a calculated one from the Alexandria database", "space_group": "P4/nmm", "origin_choice": 2, "cell": {"a": 4.679, "c": 9.014}, "sites": [["La", "2c", 0.25, 0.25, 0.3502], ["Y", "2a", 0.75, 0.25, 0], ["Bi", "2c", 0.25, 0.25, 0.7309]]}}, "notes_on_the_results": {"notes": ["The relaxed crystal is itself among the listed phases, one from Alexandria.", "DFT often gives a metal weak moments that the real one lacks, so this one's may not be real."]}, "run_times": {"relaxation_and_ground_state": ["The learned potential PET-MAD, first guess at the structure, which DFT may not use (6 atoms): 13 s on 4 vCPUs (AMD EPYC).", "r²SCAN+rVV10 single point, 17 runs: from 5 s (6 atoms, 192 k-points, light settings) to 72 s (12 atoms, 96 k-points, spin-polarised, light settings) on 4 vCPUs, summing to 6.1 min.", "r²SCAN+rVV10 single point, 2 runs (12 atoms, 128 k-points, spin-polarised, light settings): 19 to 20 s each on 16 vCPUs.", "r²SCAN+rVV10 relaxation, 2 runs (6 atoms, 192 k-points): 9 s (5 steps) and 46 s (spin-polarised, 6 steps) on 4 vCPUs.", "r²SCAN+rVV10 single point with band energies (6 atoms, 486 k-points, bands at 121 k-points, spin-polarised): 3.3 min on 4 vCPUs (AMD EPYC 7R43).", "r²SCAN+rVV10 single point with density of states (6 atoms, 128 k-points, 1,024-point k-mesh for the density of states, spin-polarised): 32 s on 4 vCPUs (Intel Xeon 6975P-C).", "r²SCAN+rVV10+SOC single point with density of states (6 atoms, 128 k-points, 1,024-point k-mesh for the density of states): 2.8 min on 4 vCPUs (AMD EPYC 9R45).", "Together these used 66 vCPU-minutes."]}}